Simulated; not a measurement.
{"formula": "FrAgF3", "space_group": "I4/mcm", "property": "relaxed structure and formation energy", "method": {"name": "r²SCAN", "program": "dft", "known_error": "On oxides and halides in our tests, it missed measured formation enthalpies by 0.07 eV per atom and volumes by 1% on average."}, "notes": ["A learned potential took the relaxation's first steps, and DFT finished it. No distortion of lower symmetry was looked for, except any that an order of spins or orbitals brings, so the crystal may be unstable against one.", "The values with spin–orbit coupling rest on a further run, with no atom moved and the spins started along c. All the others leave it out.", "The hull is built from a list of measured and predicted phases of these elements, in the same method. Most of those were relaxed by a learned potential and then loosely by DFT, which in a few left the potential's cell as it was.", "A label such as F1 counts that element's sites, in the structure's order.", "The formation energy is relative to bcc Fr (a calculated form, as the solid has never been made), fcc Ag and F₂ molecules.", "Nearly all the compounds of Fr from which the hull is built are copies of like elements' compounds, so a missing competing phase is likelier than usual.", "Francium has no stable isotope, so this crystal is radioactive.", "Its gap is called direct or indirect in the zone of the magnetic cell, which is twice as large as the crystal's primitive cell and folds its bands.", "r²SCAN can choose the wrong magnetic order, or give one to a crystal that really has none."], "caution": "Some of these results are doubtful; see the notes after them.", "structure": {"cell": {"a": 6.573, "c": 8.608}, "sites": [["Fr", "4a", 0, 0, 0.25], ["Ag", "4d", 0, 0.5, 0], ["F", "4b", 0, 0.5, 0.25], ["F", "8h", 0.2228, 0.7228, 0]], "relaxed_in": "r²SCAN", "before_relaxation": {"source": "a guess, made by putting other elements into another crystal's structure, with its cell estimated from like compounds, by learned potentials and a fit to DFT's volumes", "space_group": "I4/mcm", "cell": {"a": 6.443, "c": 8.849}, "sites": [["Fr", "4a", 0, 0, 0.25], ["Ag", "4d", 0, 0.5, 0], ["F", "4b", 0, 0.5, 0.25], ["F", "8h", 0.2373, 0.7373, 0]]}}, "values": {"formation_energy_eV_per_atom": -2.044, "energy_above_hull_meV_per_atom": 0, "band_gap_eV": 0.33, "gap_is_direct": true, "least_direct_gap_eV": 0.33, "density_g_per_cm3": 6.93, "volume_Å3_per_atom": 18.59, "magnetic_order": "antiferromagnetic", "kind_of_order_is_decided_in_this_method": true, "net_moment_μB_per_formula_unit": 0.0, "formation_energy_with_spin_orbit_eV_per_atom": -2.046, "band_gap_with_spin_orbit_eV": 0.33, "dimensions_of_bonding": 3, "is_polar": false, "nearest_neighbours_Å": {"Ag–F": 2.07, "Fr–F": 3.18}, "neighbours": {"Fr": "12 F (8 at 3.18 and 4 at 3.29 Å) [FrF₁₂ cuboctahedron]", "Ag": "6 F (2 at 2.07, 2 at 2.15 and 2 at 2.58 Å) [AgF₆ octahedron, uneven bonds]", "F1": "2 Ag at 2.15 Å (180° apart) and 4 Fr at 3.29 Å", "F2": "2 Ag at 2.07 and 2.58 Å (180° apart) and 4 Fr at 3.18 Å"}, "shortest_distances_of_other_pairs_Å": {"Fr–Ag": 3.93}, "lowest_mixture_of_other_formulas": [{"formula": "Fr3Ag2F7", "space_group": "Ccce", "share_of_atoms": 0.8, "formation_energy_eV_per_atom": -2.179, "structure_is_by_analogy": true}, {"formula": "AgF2", "space_group": "Pbca", "share_of_atoms": 0.2, "formation_energy_eV_per_atom": -1.328, "structure_is_from": "the Materials Project"}], "energy_above_that_mixture_meV_per_atom": -35}, "notes_on_the_results": {"notes": ["Through its 6 F, Ag shares corners with 6 Ag (Ag–F–Ag 180°). That count leaves out Fr.", "Another structure of this formula, one built by analogy with a form of KAgF₃, in space group P4/mbm, lies 1 meV per atom above the crystal, which counts as a tie, and has nearly the same volume.", "The relaxed crystal is itself among the listed phases, one built by analogy with a form of CsAgF₃.", "Spin–orbit coupling changes the gap by at most a third, and on average narrows the direct gaps by under a third of the least one, so the bands are taken not to be inverted by it.", "Without a U, the gap in r²SCAN of a compound with moments on an open d shell can be several times too narrow."]}, "run_times": {"relaxation_and_ground_state": ["The learned potential PET-MAD, first guess at the structure, which DFT may not use (10 atoms): 23 s on 4 vCPUs (AMD EPYC).", "r²SCAN single point, 10 runs: from 9 s (10 atoms, 128 k-points, light settings) to 56 s (20 atoms, 64 k-points, spin-polarised, light settings) on 4 vCPUs (Intel Xeon), summing to 5.0 min.", "r²SCAN single point, 4 runs (20 atoms, spin-polarised): from 18 s (96 k-points) to 68 s (64 k-points, light settings) on 16 vCPUs (Intel Xeon), summing to 2.4 min.", "r²SCAN relaxation, 2 runs (10 atoms, 192 k-points): 73 s (11 steps) and 1.8 min (7 steps) on 4 vCPUs (Intel Xeon).", "r²SCAN relaxation, 2 runs (spin-polarised): 58 s (20 atoms, 64 k-points, 5 steps) and 71 s (10 atoms, 192 k-points, 8 steps) on 16 vCPUs (Intel Xeon).", "r²SCAN single point with band energies, 3 runs (20 atoms, spin-polarised): from 20 s (36 k-points, bands at 12 k-points) to 42 s (96 k-points, bands at 44 k-points) on 16 vCPUs (Intel Xeon), summing to 90 s.", "r²SCAN+SOC single point with band energies, 2 runs (20 atoms, 36 k-points): 3.0 min (bands at 12 k-points) and 16 min (with a search for the band edges over many further k-points) on 16 vCPUs (Intel Xeon).", "Together these used 7.3 vCPU-hours."]}}